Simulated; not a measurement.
{"material": "Rh(111) on Y₂SiO₅(001) (X2 oxyorthosilicate structure)", "family": "metal films on oxides and halides", "design": {"metal": "Rh(111)", "substrate": "Y2SiO5(001)"}, "interface": "Rh(111) on Y₂SiO₅(001) (X2 oxyorthosilicate structure)", "metal_structure": "fcc", "model": "A clean film on a clean face, at 0 K. It is strained to a common cell with at least six of its atoms to a layer, and never to a smaller one or a multiple of that, even where the two lattices match, so it usually meets the face at many different sites. The work of adhesion is the work to part them, or twice the metal's surface energy if that is less. The contact angle follows from it by the Young–Dupré equation.", "method": "r²SCAN+rVV10 with PAW at 450 eV, in the DFT code. The learned potential PET-MAD searched for the face's reconstruction and the film's placing, and DFT relaxed the lowest that it found, with the ceramic's lower half held and the film's outer layers rigid. There is no dipole correction. Each material's crystal and surface energy, and an insulator's band edges, were calculated once beforehand, and aren't among this design's timed runs.", "check_against_measurements": {"summary": "The work of adhesion was compared with published wetting, mostly read at second hand (Harding 1970, Ogino 1973, Li 1992, Gladkikh 2015, and others). Nearly all is of liquid drops, whose works were divided by 0.78, the median ratio of the liquids' measured tensions to the calculated surface energies. On 46 pairs, changes were 0.73 J/m² off, against 0.84 for predicting none, but changes of substrate alone were no better than predicting none, and Fe, Co and Ni on silica came out about 1 J/m² too low. So the least change is supported only for a change of metal. A single contact angle, fitted to all pairs, does better, at 0.60. Pairs that reacted in the laboratory were left out, though some are allowed here, such as Ti on MgO. The angle was not scored, and the height and the barrier are unchecked. Three pairs that were found later, on Y₂O₃ and BaTiO₃, were missed by 0.4 to 0.6 J/m², and leave those figures nearly as they are. Only 16 of the listed crystals were compared, so the rest are unchecked, as are films of Sb, Bi and compounds.", "properties": {"work of adhesion": {"bar": "missed, with an error in a change of 0.73 J/m² where at most 0.45 was allowed, and 73% of signs right where 80% were needed", "least_change_taken_as_resolved": "0.8 J/m²"}}, "failed": {"a work of adhesion's change between two substrates": "an error in a change of 0.68 J/m², against a bar of 0.45 and 0.60 for predicting no change"}}, "work_of_adhesion_J_per_m2": 1.2, "work_to_part_J_per_m2": 1.2, "work_to_part_before_sides_relax_J_per_m2": 1.55, "work_to_part_by_PET_MAD_J_per_m2": 0.87, "given_back_as_sides_relax_J_per_m2": {"film": 0.17, "ceramic": 0.18}, "contact_angle_degrees": 123, "metal_surface_energy_J_per_m2": 2.67, "ceramic_surface_energy_mean_of_both_faces_J_per_m2": 1.57, "first_layer_above_highest_ceramic_atom_angstrom": 2.16, "first_layer_to_nearest_ceramic_atom": {"Rh–Y": {"least_angstrom": 2.61, "mean_angstrom": 3.42, "film_atoms": 15, "film_atoms_near_the_least": 2, "near_means_within_angstrom": 0.35}, "Rh–O": {"least_angstrom": 2.09, "mean_angstrom": 2.95, "film_atoms": 15, "film_atoms_near_the_least": 4, "near_means_within_angstrom": 0.35}, "Rh–Si": {"least_angstrom": 3.31, "mean_angstrom": 4.27, "film_atoms": 15, "film_atoms_near_the_least": 3, "near_means_within_angstrom": 0.35}}, "in_the_top_angstrom_of_a_cell_of_the_bare_face": "4 O and 1 Y", "area_angstrom2": 96.4, "film_principal_strains": [0.0694, -0.033], "angle_as_laid_between_film_shortest_in_plane_bond_and_face_shortest_repeat_degrees": 0.0, "k_mesh": [3, 2, 1], "electron_barrier_with_HSE06_edges_eV": 3.7, "ceramic_HSE06_gap_on_its_mesh_eV": 6.59, "barrier_range_over_the_middle_atoms_eV": 0.72, "barrier_definition": "The bulk's HSE06 conduction edge, lined up on the electrostatic potential at the slab's middle atoms, less the slab's r²SCAN+rVV10 Fermi level. The range is the span of those atoms' line-ups. That span is between single sites of a thin, relaxed slab, and isn't the mean's error. In 173 test designs the innermost atoms alone moved the mean by at most about 0.25 eV.", "bulk_HSE06_and_r2SCAN_edges_seconds_on_16_CPUs": 223, "crystals": ["Y₂SiO₅ is indexed in C2/c, with a = 14.403 Å, b = 6.693 Å, c = 10.373 Å, β = 122.2°, as DFT relaxed it. It started from the Crystallography Open Database's entry 1542007, which PET-MAD relaxed first."], "structure_relaxed_by_PET_MAD": {"cell_angstrom": [[-5.12, -6.069, 0.0], [10.761, -6.069, 0.0], [0.0, 0.0, 27.275]], "elements": ["Y", "Y", "O", "O", "O", "O", "O", "O", "Y", "Y", "O", "O", "O", "O", "Si", "Si", "Si", "Si", "O", "O", "O", "O", "Y", "Y", "O", "O", "O", "O", "O", "O", "Y", "Y", "Y", "Y", "O", "O", "O", "O", "O", "O", "Y", "Y", "O", "O", "O", "O", "Si", "Si", "Si", "Si", "O", "O", "O", "O", "Y", "Y", "O", "O", "O", "O", "O", "O", "Y", "Y", "Rh", "Rh", "Rh", "Rh", "Rh", "Rh", "Rh", "Rh", "Rh", "Rh", "Rh", "Rh", "Rh", "Rh", "Rh", "Rh", "Rh", "Rh", "Rh", "Rh", "Rh", "Rh", "Rh", "Rh", "Rh", "Rh", "Rh", "Rh", "Rh", "Rh", "Rh", "Rh", "Rh", "Rh", "Rh", "Rh", "Rh", "Rh", "Rh", "Rh", "Rh", "Rh", "Rh", "Rh", "Rh", "Rh", "Rh", "Rh", "Rh", "Rh", "Rh", "Rh", "Rh", "Rh", "Rh", "Rh", "Rh", "Rh", "Rh", "Rh"], "positions_angstrom": [[4.06, -7.128, 5.669], [1.24, -1.059, 5.669], [9.755, -6.316, 5.5], [1.814, -6.316, 5.5], [4.985, -9.04, 5.752], [2.164, -2.97, 5.752], [-3.149, -5.138, 6.25], [4.792, -5.138, 6.25], [0.795, -4.426, 6.514], [3.616, -10.495, 6.514], [7.777, -7.99, 6.462], [-0.164, -7.99, 6.462], [-0.293, -2.395, 6.711], [2.528, -8.464, 6.711], [9.219, -7.388, 6.63], [1.278, -7.388, 6.63], [-2.506, -5.522, 7.696], [5.435, -5.522, 7.696], [5.044, -7.14, 7.769], [-2.897, -7.14, 7.769], [-0.93, -5.231, 7.824], [7.011, -5.231, 7.824], [6.379, -9.077, 7.683], [3.559, -3.008, 7.683], [9.441, -6.542, 8.027], [1.5, -6.542, 8.027], [1.505, -3.737, 8.432], [4.325, -9.806, 8.432], [-3.4, -4.798, 8.832], [4.541, -4.798, 8.832], [0.383, -1.705, 9.018], [3.204, -7.774, 9.018], [0.508, -5.247, 9.646], [8.432, -5.249, 9.634], [7.062, -8.306, 9.667], [-0.924, -8.3, 9.648], [-0.608, -3.263, 10.406], [2.206, -9.315, 10.338], [10.197, -6.42, 10.572], [2.272, -6.427, 10.586], [-2.683, -3.956, 10.975], [5.252, -3.917, 10.958], [4.66, -7.885, 10.844], [1.792, -1.804, 10.877], [-1.376, -5.971, 10.864], [6.559, -5.948, 10.864], [6.239, -7.575, 10.851], [-1.746, -7.586, 10.841], [2.533, -5.704, 12.024], [5.281, -11.746, 12.0], [1.23, -4.699, 12.02], [3.96, -10.763, 11.972], [-4.087, -5.002, 12.267], [3.96, -5.103, 12.282], [0.27, -2.719, 12.38], [3.121, -8.745, 12.291], [7.05, -8.082, 12.181], [-0.938, -8.149, 12.146], [-1.29, -4.172, 13.103], [6.537, -3.942, 13.001], [9.904, -6.816, 13.106], [2.061, -6.889, 13.098], [-0.294, -6.178, 12.946], [7.539, -6.045, 12.976], [-0.336, -7.091, 15.464], [-2.022, -9.085, 15.292], [0.873, -9.523, 14.945], [3.68, -9.929, 15.308], [-3.772, -11.095, 15.367], [-0.858, -11.483, 15.301], [1.84, -11.879, 15.527], [4.831, -12.43, 15.207], [-3.118, -6.65, 15.324], [-2.617, -13.5, 15.214], [0.211, -13.951, 15.29], [2.911, -14.316, 15.369], [-4.702, -8.686, 15.409], [1.326, -16.385, 15.267], [-6.564, -10.596, 15.169], [-1.671, -6.158, 17.458], [-3.293, -8.216, 17.477], [-0.482, -8.663, 17.455], [2.27, -9.052, 17.352], [-5.075, -10.25, 17.454], [-2.209, -10.65, 17.46], [0.515, -11.048, 17.515], [3.515, -11.483, 17.456], [6.236, -11.883, 17.427], [-3.911, -12.676, 17.483], [-1.14, -13.112, 17.406], [1.717, -13.49, 17.504], [4.54, -13.913, 17.434], [0.041, -15.515, 17.436], [2.846, -15.933, 17.44], [-2.978, -5.324, 19.588], [-4.684, -7.347, 19.588], [-1.849, -7.752, 19.588], [0.986, -8.156, 19.588], [-6.391, -9.37, 19.588], [-3.556, -9.775, 19.588], [-0.721, -10.179, 19.588], [2.114, -10.584, 19.588], [4.949, -10.989, 19.588], [-5.263, -11.798, 19.588], [-2.428, -12.202, 19.588], [0.407, -12.607, 19.588], [3.242, -13.012, 19.588], [-1.3, -14.63, 19.588], [1.535, -15.035, 19.588], [-0.335, -7.212, 21.775], [-2.042, -9.235, 21.775], [0.793, -9.64, 21.775], [3.628, -10.044, 21.775], [-3.749, -11.258, 21.775], [-0.914, -11.663, 21.775], [1.921, -12.068, 21.775], [4.756, -12.472, 21.775], [-3.17, -6.808, 21.775], [-2.621, -13.686, 21.775], [0.214, -14.091, 21.775], [3.049, -14.495, 21.775], [-4.877, -8.831, 21.775], [1.342, -16.518, 21.775], [-6.584, -10.854, 21.775]]}, "structure_relaxed_by_DFT": {"cell_angstrom": [[-5.12, -6.069, 0.0], [10.761, -6.069, 0.0], [0.0, 0.0, 27.275]], "elements": ["Y", "Y", "O", "O", "O", "O", "O", "O", "Y", "Y", "O", "O", "O", "O", "Si", "Si", "Si", "Si", "O", "O", "O", "O", "Y", "Y", "O", "O", "O", "O", "O", "O", "Y", "Y", "Y", "Y", "O", "O", "O", "O", "O", "O", "Y", "Y", "O", "O", "O", "O", "Si", "Si", "Si", "Si", "O", "O", "O", "O", "Y", "Y", "O", "O", "O", "O", "O", "O", "Y", "Y", "Rh", "Rh", "Rh", "Rh", "Rh", "Rh", "Rh", "Rh", "Rh", "Rh", "Rh", "Rh", "Rh", "Rh", "Rh", "Rh", "Rh", "Rh", "Rh", "Rh", "Rh", "Rh", "Rh", "Rh", "Rh", "Rh", "Rh", "Rh", "Rh", "Rh", "Rh", "Rh", "Rh", "Rh", "Rh", "Rh", "Rh", "Rh", "Rh", "Rh", "Rh", "Rh", "Rh", "Rh", "Rh", "Rh", "Rh", "Rh", "Rh", "Rh", "Rh", "Rh", "Rh", "Rh", "Rh", "Rh", "Rh", "Rh", "Rh", "Rh"], "positions_angstrom": [[4.06, -7.128, 5.669], [1.24, -1.059, 5.669], [9.755, -6.316, 5.5], [1.814, -6.316, 5.5], [4.985, -9.04, 5.752], [2.164, -2.97, 5.752], [-3.149, -5.138, 6.25], [4.792, -5.138, 6.25], [0.795, -4.426, 6.514], [3.616, -10.495, 6.514], [7.777, -7.99, 6.462], [-0.164, -7.99, 6.462], [-0.293, -2.395, 6.711], [2.528, -8.464, 6.711], [9.219, -7.388, 6.63], [1.278, -7.388, 6.63], [-2.506, -5.522, 7.696], [5.435, -5.522, 7.696], [5.044, -7.14, 7.769], [-2.897, -7.14, 7.769], [-0.93, -5.231, 7.824], [7.011, -5.231, 7.824], [6.379, -9.077, 7.683], [3.559, -3.008, 7.683], [9.441, -6.542, 8.027], [1.5, -6.542, 8.027], [1.505, -3.737, 8.432], [4.325, -9.806, 8.432], [-3.4, -4.798, 8.832], [4.541, -4.798, 8.832], [0.383, -1.705, 9.018], [3.204, -7.774, 9.018], [0.499, -5.251, 9.636], [8.422, -5.25, 9.624], [7.055, -8.306, 9.665], [-0.935, -8.31, 9.654], [-0.626, -3.265, 10.374], [2.186, -9.316, 10.324], [10.194, -6.429, 10.577], [2.26, -6.443, 10.602], [-2.7, -3.957, 10.968], [5.236, -3.92, 10.962], [4.656, -7.889, 10.842], [1.784, -1.807, 10.87], [-1.397, -5.97, 10.85], [6.539, -5.944, 10.854], [6.234, -7.574, 10.85], [-1.754, -7.588, 10.844], [2.507, -5.697, 12.033], [5.264, -11.73, 11.994], [1.214, -4.682, 12.013], [3.953, -10.739, 11.944], [-4.101, -4.999, 12.294], [3.94, -5.111, 12.31], [0.226, -2.689, 12.318], [3.09, -8.722, 12.258], [7.05, -8.073, 12.182], [-0.952, -8.135, 12.159], [-1.317, -4.139, 13.054], [6.533, -3.929, 12.988], [9.876, -6.803, 13.092], [2.024, -6.882, 13.108], [-0.332, -6.142, 12.927], [7.534, -6.03, 12.946], [-0.328, -7.074, 15.425], [-1.988, -9.085, 15.273], [0.893, -9.563, 14.969], [3.684, -9.932, 15.293], [-3.752, -11.1, 15.339], [-0.888, -11.516, 15.26], [1.874, -11.897, 15.49], [4.806, -12.464, 15.194], [-3.118, -6.646, 15.306], [-2.633, -13.511, 15.191], [0.234, -13.97, 15.272], [2.881, -14.341, 15.317], [-4.656, -8.701, 15.36], [1.323, -16.413, 15.228], [-6.559, -10.569, 15.14], [-1.643, -6.164, 17.431], [-3.288, -8.215, 17.458], [-0.462, -8.661, 17.42], [2.294, -9.054, 17.359], [-5.066, -10.254, 17.426], [-2.204, -10.644, 17.444], [0.527, -11.042, 17.464], [3.524, -11.486, 17.429], [6.248, -11.882, 17.409], [-3.908, -12.672, 17.455], [-1.126, -13.093, 17.377], [1.737, -13.493, 17.481], [4.548, -13.921, 17.4], [0.047, -15.515, 17.425], [2.85, -15.935, 17.413], [-2.966, -5.327, 19.541], [-4.672, -7.35, 19.541], [-1.837, -7.755, 19.541], [0.998, -8.159, 19.541], [-6.379, -9.373, 19.541], [-3.544, -9.778, 19.541], [-0.709, -10.183, 19.541], [2.126, -10.587, 19.541], [4.961, -10.992, 19.541], [-5.251, -11.801, 19.541], [-2.416, -12.206, 19.541], [0.419, -12.61, 19.541], [3.254, -13.015, 19.541], [-1.288, -14.634, 19.541], [1.547, -15.038, 19.541], [-0.323, -7.215, 21.728], [-2.03, -9.239, 21.728], [0.805, -9.643, 21.728], [3.64, -10.048, 21.728], [-3.737, -11.262, 21.728], [-0.902, -11.666, 21.728], [1.933, -12.071, 21.728], [4.768, -12.476, 21.728], [-3.158, -6.811, 21.728], [-2.609, -13.689, 21.728], [0.226, -14.094, 21.728], [3.061, -14.499, 21.728], [-4.865, -8.834, 21.728], [1.354, -16.522, 21.728], [-6.572, -10.857, 21.728]]}, "run_times": ["search of a film's placings with PET-MAD (124 atoms): 104 s on 16 vCPUs (AMD EPYC).", "r²SCAN+rVV10 relaxation of a slab, 5 runs (60 to 124 atoms): 45 to 609 s each on 16 vCPUs (AMD EPYC, Intel Xeon).", "r²SCAN+rVV10 levels of a slab (124 atoms): 135 s on 16 vCPUs (Intel Xeon)."]}